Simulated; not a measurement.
{"formula": "KEuS2", "space_group": "R-3m", "property": "magnetic ground state among collinear orders", "method": {"name": "r²SCAN+rVV10", "program": "dft", "known_error": "On compounds whose moments are Eu's in our tests, it told rightly whether a magnet has a net moment or is an antiferromagnet in 40 of 65, gave a net moment to 25 of the 51 antiferromagnets, and gave moments to all 6 that have no magnetic order. Its competing phases and elements may have used one too. Put on one zero, their energies agreed within 0.13 meV per atom in nine of ten, but about one magnetic run in fifty ended in another state."}, "notes": ["The moments are spins alone, and a site's is that within a sphere whose radius is about 0.4 of its atom's shortest bond.", "The polarisation is averaged over about 0.1 eV.", "r²SCAN can make the volume of a compound of divalent Eu 5% too small. It also binds trivalent Eu too weakly, by about 0.6 eV for each Eu atom beyond its usual error, in our test against measurement."], "caution": "Some of these results are doubtful; see the notes after them.", "structure": {"cell": {"a": 4.16, "c": 21.511}, "sites": [["K", "3a", 0, 0, 0], ["Eu", "3b", 0, 0, 0.5], ["S", "6c", 0, 0, 0.2352]], "relaxed_in": "r²SCAN+rVV10", "starting_structure": "a measured one from the Crystallography Open Database"}, "values": {"magnetic_order": "ferromagnetic", "kind_of_order_is_decided_in_this_method": false, "net_moment_μB_per_formula_unit": 6.0, "magnetisation_T": 0.65, "site_moments_μB": {"Eu": 6.31, "S": -0.18}, "spin_polarisation_at_fermi_level_percent": 100, "whole_band_gap_of_the_insulating_spin_eV": 3.48, "list_of_orders": [{"order": "parallel spins", "energy_meV_per_magnetic_atom": 0}, {"order": "spins opposed in none of the Eu–Eu pairs at 4.16 Å, none at 7.21 Å and all at 7.56 Å", "energy_meV_per_magnetic_atom": 0.1}, {"order": "spins opposed in 1/3 of the Eu–Eu pairs at 4.16 Å, 2/3 at 7.21 Å and 5/6 at 7.56 Å", "energy_meV_per_magnetic_atom": 21}, {"order": "spins opposed in 2/3 of the Eu–Eu pairs at 4.16 Å, 2/3 at 7.21 Å and 2/3 at 7.56 Å", "energy_meV_per_magnetic_atom": 30}]}, "ground_state": {"method": "r²SCAN+rVV10", "program": "dft", "energy_above_hull_meV_per_atom": 20}, "notes_on_the_results": {"notes": ["By their coarse meshes of k-points, the list's energies can be several meV off.", "Its Eu has a moment of about 6 μB, which marks it as trivalent, or nearly so. The real trivalent ion has no moment in its ground state, since its orbital moment, which is left out here, cancels its spin. r²SCAN+rVV10 also puts its one empty majority-spin 4f level at or just above the Fermi level, which closes any real gap or makes it far too narrow.", "The magnetic order is undecided, since the lowest states are too close to rank with confidence. One of them has opposed spins and no net moment, and the values are for another.", "This is the lowest state found from ten collinear starts. The list's distances and energies, per Eu, are from rougher runs with fewer k-points, on the structure relaxed from parallel spins. With the full k-points, and relaxed only where that promised a gain, the best other state lies 0.3 meV per Eu higher. The list leaves out further states, from +32 up.", "It is a half-metal, with its gap in the minority spin. r²SCAN puts europium's filled 4f states too high, which often closes a gap, and then makes its magnetic order and spin polarisation unreliable. In that functional the crystal's electrons nearly fill whole bands, so the real one may well be a semiconductor.", "r²SCAN+rVV10 can choose the wrong magnetic order in a metal."]}}